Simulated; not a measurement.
{"formula": "PuAl2Si2", "space_group": "Imma", "property": "electric field gradients and quadrupole couplings", "method": {"name": "r²SCAN", "program": "dft", "known_error": "In our tests on 74 crystals, none a known magnet or with a U, 83 quadrupole couplings lay typically 10% from the measured ones, but small ones can be far off, and in four salts with nearly degenerate d orbitals Fe's Mössbauer splittings were mostly 1.6 to 3 times too large."}, "notes": ["The gradients are for atoms at rest. Vzz is the tensor's principal value of largest size. A coupling is the size of eQVzz/h, for the isotope's tabulated quadrupole moment Q (Stone, IAEA, INDC(NDS)-0833, 2021). A site's number counts its element's sites in the structure's order.", "Spin–orbit coupling is left out, which can move the gradients at and beside Pu. In our tests it moved some heavy elements' by next to nothing, and Bi's in Bi₂Se₃ by over half.", "The gradients are those of the magnetic state, whose order, uneven filling of the orbitals or slight distortion can give a site a gradient or an asymmetry that the structure's symmetry forbids. Where it makes a site's atoms differ, the largest is given. An NQR line leaves out the hyperfine field of that order, which would split it.", "The remaining notes are on the crystal's structure and ground state.", "A partly filled 5f shell has several states in r²SCAN, and a calculation can end in one that is up to 0.1 eV per atom above the lowest, with another gap and another ranking of the magnetic orders. In our tests, r²SCAN's volumes for metals with moments on plutonium ran from 6% too small to 10% too large.", "The ground state's moments on plutonium are the spins alone, without the orbital moments that spin–orbit coupling brings. The real moments on plutonium, and their order, may be quite different, and in many such metals they vanish.", "DFT can miss strong correlation in the 5f bands of plutonium, so the real states at the Fermi level may be quite different.", "r²SCAN can give a metal moments that are too large, or that the real one lacks, and can choose the wrong order."], "caution": "Some of these results are doubtful; see the notes after them.", "structure": {"cell": {"a": 4.198, "b": 6.036, "c": 13.36}, "sites": [["Pu", "4e", 0, 0.25, 0.3734], ["Al", "4a", 0, 0, 0], ["Al", "4e", 0, 0.25, 0.6012], ["Si", "8h", 0, 0.0494, 0.8026]], "relaxed_in": "r²SCAN", "starting_structure": "a guess, made by putting other elements into another crystal's structure, and relaxing or resizing it with learned potentials"}, "values": {"sites": {"Pu": {"Vzz_1e21_V_per_m2": null}, "Al1": {"Vzz_1e21_V_per_m2": 1.49, "asymmetry": 0.1, "Vzz_axis": "at 40° to its shortest bond (to Si)", "isotope": "27Al", "quadrupole_coupling_size_MHz": 5.29, "highest_NQR_line_MHz": 1.58}, "Al2": {"Vzz_1e21_V_per_m2": -1.75, "asymmetry": 0.06, "Vzz_axis": "along b (towards a neighbouring Pu)", "isotope": "27Al", "quadrupole_coupling_size_MHz": 6.2, "highest_NQR_line_MHz": 1.86}, "Si": {"Vzz_1e21_V_per_m2": -2.02, "asymmetry": 0.09}}}, "ground_state": {"method": "r²SCAN", "program": "dft", "energy_above_hull_meV_per_atom": 0, "magnetic_order": "antiferromagnetic"}, "notes_on_the_results": {"notes": ["In 10²¹ V/m², Vzz comes out as −7.53 (asymmetry 0.36) at Pu. That isn't given as a value, since the f shell may be partly filled, and this calculation can't be relied on for which of its orbitals are filled.", "By Löwdin's projections, Al1's p orbital along the axis of Vzz holds 0.60 electrons, and the two across it 0.67 each on average; Al2's p orbital along the axis of Vzz holds 0.67 electrons, and the two across it 0.60 each on average. These counts move charge from anions to cations, so they compare only between sites with like neighbours, and to about 0.03 electron. In our tests an imbalance of under 0.2 electron followed the gradient poorly.", "At Si, a coarser mesh of k-points may change the gradient by up to a quarter, or by 0.04 × 10²¹ V/m² where it is small.", "The remaining notes are on the crystal's structure and ground state.", "Spin–orbit coupling takes the ground state's density of states at the Fermi level from 0.37 to 0.55 per eV per atom. So large a change may come from a sharp peak, and is then unreliable."]}, "run_times": {"this_property": ["r²SCAN single point with electric field gradients, 2 runs (10 atoms, spin-polarised): 65 s (1,125 k-points) and 3.5 min (2,560 k-points) on 16 vCPUs (Intel Xeon).", "r²SCAN single point (10 atoms, 540 k-points, spin-polarised): 44 s on 16 vCPUs (Intel Xeon).", "Together these used 85 vCPU-minutes."]}}